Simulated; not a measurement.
{"material": "monolayer SnSe on As(0001)", "family": "contacts to monolayer semiconductors", "design": {"channel": "SnSe", "contact": "As", "face": null}, "system": "monolayer SnSe on As(0001)", "channel": "SnSe", "contact": "As", "contact_structure": "arsenic type", "contact_face": "(0001)", "method": "One unstrained sheet on a slab of the contact, relaxed in r²SCAN+rVV10 by our DFT code, with 0.1 eV of Gaussian smearing, from a structure that the learned potential PET-MAD had chosen and relaxed. The free sheet's HSE06 band edges, with spin–orbit shifts from r²SCAN in VASP, are placed by the electrostatic potential at the sheet's innermost atoms. The values are the cells' weighted mean.", "check_against_measurements": {"summary": "Against published spectra of 18 monolayers on clean conductors (such as those of Bruix et al.), hole barriers were 0.20 eV off (root mean square, and 0.64 at worst), and the change from one channel to another 0.13 eV off, while three monolayer transistors' electron barriers (Xing et al. and Liu et al.) were 0.16 to 0.63 eV under the calculated ones. The change from one contact to another is much less sure: in those spectra it was 0.23 eV off, no better than predicting no change (0.20), and in devices, mostly of thicker flakes that were calculated as one sheet, it was 0.34 eV off against 0.42, a gain that rests on one laboratory's series, with only 5 of 14 large calculated changes measured at half their size or more. One more measured contact gave no result, as its relaxation didn't settle. A later comparison, with one spectrum each of MoSSe, WSSe, PtTe₂, phosphorene, arsenene and PbI₂ (such as that of Sakano et al.), was worse: their hole barriers were 0.38 eV off (0.73 for phosphorene), and a change of channel 0.41 eV, against 0.73 for predicting none. Beyond those, only the dichalcogenides of Mo and W, PtSe₂, InSe and GaSe were compared. The other properties, the metallic compounds and most of the other contacts weren't.", "properties": {"electron barrier": {"bar": "missed, with an error of 0.23 eV in a change of contact in spectra, against 0.20 for predicting no change, though it met the bar in devices and, over all the spectra, for a change of channel", "least_change_taken_as_resolved": "0.45 eV"}, "hole barrier": {"bar": "missed, with an error of 0.23 eV in a change of contact in spectra, against 0.20 for predicting no change, though it met the bar in devices and, over all the spectra, for a change of channel", "least_change_taken_as_resolved": "0.45 eV"}}, "failed": {"a barrier's change between two contacts, against spectra": "an error in a change of 0.23 eV, against a bar of 0.40 and 0.20 for predicting no change, though it beat that against devices"}}, "limits": "This is an ideal, clean and static contact to an undoped sheet, unlike a metal that is evaporated straight onto one. The free sheet's edges are moved rigidly, which leaves out the contact's screening of the gap and the mixing of their states. Barriers read from transistors can be far lower. Only pure Fe, Co and Ni have spin, and no charge density wave is looked for, though a contact's free top layer can relax into one. The sheet can shift one thin slab's work function by up to about 0.3 eV.", "definitions": "The electron barrier is the sheet's conduction edge less the Fermi level, and the hole barrier the Fermi level less its valence edge. The spacing is between the two facing planes of atoms. The work of separation parts the two without letting either relax.", "free_sheet": {"structure": "puckered", "lattice_A": [4.163, 4.5], "ionisation_energy_eV": 4.752, "electron_affinity_eV": 3.206}, "values": {"electron_barrier_eV": 1.114, "hole_barrier_eV": 0.431, "work_function_of_slab_underside_eV": 4.533, "vacuum_level_change_on_adding_sheet_eV": -0.106, "rigid_work_of_separation_J_per_m2": 0.364, "spacing_between_outer_planes_A": 3.123}, "cells": [{"contact_thickness": "6 planes", "contact_strains": [0.024, -0.0032], "area_A2": 149.88, "weight": 0.5, "values": {"electron_barrier_eV": 1.123, "hole_barrier_eV": 0.422, "work_function_of_slab_underside_eV": 4.541, "vacuum_level_change_on_adding_sheet_eV": -0.106, "rigid_work_of_separation_J_per_m2": 0.362, "spacing_between_outer_planes_A": 3.133}, "largest_force_eV_per_A": 0.012, "structure_from_learned_potential": {"cell_A": [[4.163, 9.0, 0.0], [-12.489, 9.0, 0.0], [0.0, 0.0, 29.029]], "symbols": ["Sn", "Sn", "Se", "Se", "Sn", "Sn", "Se", "Se", "Sn", "Sn", "Se", "Se", "Sn", "Sn", "Se", "Se", "Sn", "Sn", "Se", "Se", "Sn", "Sn", "Se", "Se", "Sn", "Sn", "Se", "Se", "Sn", "Sn", "Se", "Se", "As", "As", "As", "As", "As", "As", "As", "As", "As", "As", "As", "As", "As", "As", "As", "As", "As", "As", "As", "As", "As", "As", "As", "As", "As", "As", "As", "As", "As", "As", "As", "As", "As", "As", "As", "As", "As", "As", "As", "As", "As", "As", "As", "As", "As", "As", "As", "As", "As", "As", "As", "As", "As", "As", "As", "As", "As", "As", "As", "As", "As", "As", "As", "As", "As", "As", "As", "As", "As", "As", "As", "As"], "positions_A": [[-12.126, 21.708, 19.055], [-10.071, 24.01, 22.027], [-12.138, 22.11, 21.744], [-10.013, 24.34, 19.323], [-12.143, 26.18, 19.044], [-10.069, 28.503, 21.986], [-12.139, 26.593, 21.726], [-10.048, 28.848, 19.286], [-7.98, 17.23, 19.231], [-5.901, 19.482, 22.029], [-7.99, 17.593, 21.92], [-5.952, 19.82, 19.334], [-7.974, 21.782, 19.243], [-5.898, 24.0, 22.011], [-7.982, 22.108, 21.947], [-5.921, 24.339, 19.303], [-7.965, 26.268, 19.155], [-5.901, 28.514, 22.022], [-7.976, 26.617, 21.857], [-5.865, 28.839, 19.309], [-3.841, 12.698, 19.077], [-1.744, 14.982, 21.947], [-3.823, 13.082, 21.762], [-1.75, 15.314, 19.248], [-3.849, 17.183, 19.059], [-1.75, 19.448, 21.985], [-3.832, 17.571, 21.747], [-1.745, 19.779, 19.296], [-3.824, 21.662, 19.113], [-1.747, 23.958, 22.023], [-3.83, 22.076, 21.79], [-1.769, 24.296, 19.338], [0.631, 7.442, 15.857], [0.306, 3.691, 15.853], [-0.032, -0.057, 15.852], [-2.484, 9.708, 15.849], [-2.858, 5.962, 15.861], [-3.209, 2.2, 15.86], [-5.585, 11.992, 15.819], [-5.944, 8.214, 15.827], [-6.289, 4.447, 15.83], [-8.698, 14.201, 15.845], [-9.022, 10.458, 15.821], [-9.373, 6.73, 15.804], [-7.43, 15.965, 14.548], [-7.775, 12.229, 14.525], [-8.112, 8.482, 14.505], [1.918, 9.209, 14.587], [1.586, 5.456, 14.576], [-11.24, 10.706, 14.566], [-1.208, 11.457, 14.539], [-1.564, 7.709, 14.566], [-1.911, 3.961, 14.59], [-4.301, 13.726, 14.521], [-4.659, 9.969, 14.552], [-5.015, 6.212, 14.545], [2.891, 7.25, 12.164], [-9.945, 12.501, 12.164], [-10.292, 8.75, 12.164], [-0.231, 9.5, 12.164], [-0.578, 5.75, 12.164], [-0.925, 2.0, 12.164], [-3.354, 11.751, 12.164], [-3.701, 8.0, 12.164], [-4.048, 4.25, 12.164], [-6.476, 14.001, 12.164], [-6.823, 10.251, 12.164], [-7.17, 6.5, 12.164], [-9.367, 6.75, 10.883], [-5.551, 12.001, 10.883], [-5.898, 8.25, 10.883], [-12.489, 9.0, 10.883], [-8.673, 14.251, 10.883], [-9.02, 10.501, 10.883], [-3.122, 2.25, 10.883], [0.694, 7.5, 10.883], [0.347, 3.75, 10.883], [-6.245, 4.5, 10.883], [-2.428, 9.75, 10.883], [-2.775, 6.0, 10.883], [-7.401, 16.001, 8.288], [-7.748, 12.251, 8.288], [-8.095, 8.5, 8.288], [1.966, 9.25, 8.288], [1.619, 5.5, 8.288], [-11.217, 10.751, 8.288], [-1.156, 11.501, 8.288], [-1.503, 7.75, 8.288], [-1.85, 4.0, 8.288], [-4.279, 13.751, 8.288], [-4.626, 10.001, 8.288], [-4.973, 6.25, 8.288], [-7.17, 6.5, 7.0], [-3.354, 11.751, 7.0], [-3.701, 8.0, 7.0], [-10.292, 8.75, 7.0], [-6.476, 14.001, 7.0], [-6.823, 10.251, 7.0], [-0.925, 2.0, 7.0], [2.891, 7.25, 7.0], [-9.945, 12.501, 7.0], [-4.048, 4.25, 7.0], [-0.231, 9.5, 7.0], [-0.578, 5.75, 7.0]]}, "structure_after_dft": {"cell_A": [[4.163, 9.0, 0.0], [-12.489, 9.0, 0.0], [0.0, 0.0, 29.029]], "symbols": ["Sn", "Sn", "Se", "Se", "Sn", "Sn", "Se", "Se", "Sn", "Sn", "Se", "Se", "Sn", "Sn", "Se", "Se", "Sn", "Sn", "Se", "Se", "Sn", "Sn", "Se", "Se", "Sn", "Sn", "Se", "Se", "Sn", "Sn", "Se", "Se", "As", "As", "As", "As", "As", "As", "As", "As", "As", "As", "As", "As", "As", "As", "As", "As", "As", "As", "As", "As", "As", "As", "As", "As", "As", "As", "As", "As", "As", "As", "As", "As", "As", "As", "As", "As", "As", "As", "As", "As", "As", "As", "As", "As", "As", "As", "As", "As", "As", "As", "As", "As", "As", "As", "As", "As", "As", "As", "As", "As", "As", "As", "As", "As", "As", "As", "As", "As", "As", "As", "As", "As"], "positions_A": [[-12.11, 21.708, 18.775], [-10.056, 24.015, 21.802], [-12.115, 22.123, 21.466], [-9.996, 24.367, 19.105], [-12.14, 26.174, 18.78], [-10.054, 28.494, 21.76], [-12.115, 26.6, 21.46], [-10.04, 28.872, 19.069], [-7.937, 17.242, 18.999], [-5.873, 19.474, 21.838], [-7.975, 17.623, 21.687], [-5.924, 19.852, 19.158], [-7.944, 21.814, 19.026], [-5.875, 24.009, 21.787], [-7.966, 22.133, 21.736], [-5.893, 24.382, 19.088], [-7.951, 26.297, 18.892], [-5.884, 28.526, 21.786], [-7.957, 26.632, 21.599], [-5.834, 28.863, 19.081], [-3.851, 12.703, 18.83], [-1.729, 14.958, 21.722], [-3.802, 13.075, 21.519], [-1.746, 15.316, 19.034], [-3.852, 17.186, 18.822], [-1.732, 19.422, 21.772], [-3.819, 17.569, 21.509], [-1.732, 19.767, 19.097], [-3.8, 21.669, 18.864], [-1.724, 23.93, 21.844], [-3.819, 22.092, 21.54], [-1.743, 24.289, 19.176], [0.635, 7.423, 15.721], [0.302, 3.683, 15.708], [-0.063, -0.042, 15.722], [-2.483, 9.705, 15.77], [-2.855, 5.96, 15.776], [-3.209, 2.192, 15.757], [-5.604, 11.989, 15.737], [-5.963, 8.221, 15.753], [-6.299, 4.452, 15.762], [-8.728, 14.198, 15.738], [-9.05, 10.45, 15.719], [-9.394, 6.73, 15.719], [-7.444, 15.965, 14.456], [-7.792, 12.225, 14.434], [-8.125, 8.475, 14.416], [1.888, 9.202, 14.449], [1.578, 5.439, 14.424], [-11.245, 10.695, 14.43], [-1.218, 11.465, 14.463], [-1.576, 7.707, 14.473], [-1.934, 3.958, 14.482], [-4.31, 13.724, 14.449], [-4.669, 9.973, 14.483], [-5.027, 6.221, 14.478], [2.891, 7.25, 12.191], [-9.945, 12.501, 12.191], [-10.292, 8.75, 12.191], [-0.231, 9.5, 12.191], [-0.578, 5.75, 12.191], [-0.925, 2.0, 12.191], [-3.354, 11.751, 12.191], [-3.701, 8.0, 12.191], [-4.048, 4.25, 12.191], [-6.476, 14.001, 12.191], [-6.823, 10.251, 12.191], [-7.17, 6.5, 12.191], [-9.367, 6.75, 10.926], [-5.551, 12.001, 10.926], [-5.898, 8.25, 10.926], [-12.489, 9.0, 10.926], [-8.673, 14.251, 10.926], [-9.02, 10.501, 10.926], [-3.122, 2.25, 10.926], [0.694, 7.5, 10.926], [0.347, 3.75, 10.926], [-6.245, 4.5, 10.926], [-2.428, 9.75, 10.926], [-2.775, 6.0, 10.926], [-7.401, 16.001, 8.662], [-7.748, 12.251, 8.662], [-8.095, 8.5, 8.662], [1.966, 9.25, 8.662], [1.619, 5.5, 8.662], [-11.217, 10.751, 8.662], [-1.156, 11.501, 8.662], [-1.503, 7.75, 8.662], [-1.85, 4.0, 8.662], [-4.279, 13.751, 8.662], [-4.626, 10.001, 8.662], [-4.973, 6.25, 8.662], [-7.17, 6.5, 7.378], [-3.354, 11.751, 7.378], [-3.701, 8.0, 7.378], [-10.292, 8.75, 7.378], [-6.476, 14.001, 7.378], [-6.823, 10.251, 7.378], [-0.925, 2.0, 7.378], [2.891, 7.25, 7.378], [-9.945, 12.501, 7.378], [-4.048, 4.25, 7.378], [-0.231, 9.5, 7.378], [-0.578, 5.75, 7.378]]}}, {"contact_thickness": "8 planes", "contact_strains": [0.024, -0.0032], "area_A2": 149.88, "weight": 0.5, "values": {"electron_barrier_eV": 1.105, "hole_barrier_eV": 0.44, "work_function_of_slab_underside_eV": 4.526, "vacuum_level_change_on_adding_sheet_eV": -0.106, "rigid_work_of_separation_J_per_m2": 0.365, "spacing_between_outer_planes_A": 3.113}, "largest_force_eV_per_A": 0.035, "structure_from_learned_potential": {"cell_A": [[4.163, 9.0, 0.0], [-12.489, 9.0, 0.0], [0.0, 0.0, 32.799]], "symbols": ["Sn", "Sn", "Se", "Se", "Sn", "Sn", "Se", "Se", "Sn", "Sn", "Se", "Se", "Sn", "Sn", "Se", "Se", "Sn", "Sn", "Se", "Se", "Sn", "Sn", "Se", "Se", "Sn", "Sn", "Se", "Se", "Sn", "Sn", "Se", "Se", "As", "As", "As", "As", "As", "As", "As", "As", "As", "As", "As", "As", "As", "As", "As", "As", "As", "As", "As", "As", "As", "As", "As", "As", "As", "As", "As", "As", "As", "As", "As", "As", "As", "As", "As", "As", "As", "As", "As", "As", "As", "As", "As", "As", "As", "As", "As", "As", "As", "As", "As", "As", "As", "As", "As", "As", "As", "As", "As", "As", "As", "As", "As", "As", "As", "As", "As", "As", "As", "As", "As", "As", "As", "As", "As", "As", "As", "As", "As", "As", "As", "As", "As", "As", "As", "As", "As", "As", "As", "As", "As", "As", "As", "As", "As", "As"], "positions_A": [[-7.918, 17.301, 22.998], [-5.841, 19.548, 25.8], [-7.931, 17.661, 25.688], [-5.89, 19.886, 23.104], [-7.916, 21.844, 23.002], [-5.842, 24.065, 25.777], [-7.923, 22.173, 25.707], [-5.857, 24.407, 23.068], [-3.785, 12.764, 22.84], [-1.684, 15.038, 25.71], [-3.763, 13.143, 25.527], [-1.694, 15.373, 23.011], [-3.788, 17.246, 22.832], [-1.686, 19.508, 25.754], [-3.77, 17.634, 25.519], [-1.687, 19.841, 23.066], [-3.762, 21.731, 22.89], [-1.685, 24.023, 25.799], [-3.771, 22.142, 25.567], [-1.711, 24.36, 23.114], [0.419, 8.322, 22.903], [2.479, 10.575, 25.784], [0.407, 8.678, 25.607], [2.524, 10.9, 23.07], [0.417, 12.76, 22.809], [2.478, 15.069, 25.78], [0.411, 13.169, 25.497], [2.535, 15.4, 23.074], [0.4, 17.241, 22.808], [2.481, 19.562, 25.742], [0.411, 17.652, 25.49], [2.494, 19.908, 23.04], [0.634, 7.446, 19.62], [0.309, 3.693, 19.621], [-0.032, -0.06, 19.618], [-2.481, 9.711, 19.613], [-2.852, 5.966, 19.617], [-3.2, 2.209, 19.618], [-5.581, 11.997, 19.584], [-5.942, 8.22, 19.591], [-6.288, 4.452, 19.59], [-8.698, 14.198, 19.61], [-9.02, 10.456, 19.588], [-9.369, 6.731, 19.57], [-7.427, 15.962, 18.315], [-7.773, 12.228, 18.291], [-8.111, 8.484, 18.269], [1.921, 9.211, 18.35], [1.588, 5.456, 18.341], [-11.238, 10.705, 18.336], [-1.205, 11.46, 18.304], [-1.56, 7.714, 18.326], [-1.903, 3.966, 18.346], [-4.301, 13.731, 18.282], [-4.657, 9.975, 18.317], [-5.014, 6.218, 18.307], [2.891, 7.25, 15.939], [-9.945, 12.501, 15.939], [-10.292, 8.75, 15.939], [-0.231, 9.5, 15.939], [-0.578, 5.75, 15.939], [-0.925, 2.0, 15.939], [-3.354, 11.751, 15.939], [-3.701, 8.0, 15.939], [-4.048, 4.25, 15.939], [-6.476, 14.001, 15.939], [-6.823, 10.251, 15.939], [-7.17, 6.5, 15.939], [-9.367, 6.75, 14.655], [-5.551, 12.001, 14.655], [-5.898, 8.25, 14.655], [-12.489, 9.0, 14.655], [-8.673, 14.251, 14.655], [-9.02, 10.501, 14.655], [-3.122, 2.25, 14.655], [0.694, 7.5, 14.655], [0.347, 3.75, 14.655], [-6.245, 4.5, 14.655], [-2.428, 9.75, 14.655], [-2.775, 6.0, 14.655], [-7.401, 16.001, 11.978], [-7.748, 12.251, 11.978], [-8.095, 8.5, 11.978], [1.966, 9.25, 11.978], [1.619, 5.5, 11.978], [-11.217, 10.751, 11.978], [-1.156, 11.501, 11.978], [-1.503, 7.75, 11.978], [-1.85, 4.0, 11.978], [-4.279, 13.751, 11.978], [-4.626, 10.001, 11.978], [-4.973, 6.25, 11.978], [-7.17, 6.5, 10.698], [-3.354, 11.751, 10.698], [-3.701, 8.0, 10.698], [-10.292, 8.75, 10.698], [-6.476, 14.001, 10.698], [-6.823, 10.251, 10.698], [-0.925, 2.0, 10.698], [2.891, 7.25, 10.698], [-9.945, 12.501, 10.698], [-4.048, 4.25, 10.698], [-0.231, 9.5, 10.698], [-0.578, 5.75, 10.698], [-9.367, 6.75, 8.285], [-5.551, 12.001, 8.285], [-5.898, 8.25, 8.285], [-12.489, 9.0, 8.285], [-8.673, 14.251, 8.285], [-9.02, 10.501, 8.285], [-3.122, 2.25, 8.285], [0.694, 7.5, 8.285], [0.347, 3.75, 8.285], [-6.245, 4.5, 8.285], [-2.428, 9.75, 8.285], [-2.775, 6.0, 8.285], [-4.973, 6.25, 7.0], [-1.156, 11.501, 7.0], [-1.503, 7.75, 7.0], [-8.095, 8.5, 7.0], [-4.279, 13.751, 7.0], [-4.626, 10.001, 7.0], [-11.217, 10.751, 7.0], [-7.401, 16.001, 7.0], [-7.748, 12.251, 7.0], [-1.85, 4.0, 7.0], [1.966, 9.25, 7.0], [1.619, 5.5, 7.0]]}, "structure_after_dft": {"cell_A": [[4.163, 9.0, 0.0], [-12.489, 9.0, 0.0], [0.0, 0.0, 32.799]], "symbols": ["Sn", "Sn", "Se", "Se", "Sn", "Sn", "Se", "Se", "Sn", "Sn", "Se", "Se", "Sn", "Sn", "Se", "Se", "Sn", "Sn", "Se", "Se", "Sn", "Sn", "Se", "Se", "Sn", "Sn", "Se", "Se", "Sn", "Sn", "Se", "Se", "As", "As", "As", "As", "As", "As", "As", "As", "As", "As", "As", "As", "As", "As", "As", "As", "As", "As", "As", "As", "As", "As", "As", "As", "As", "As", "As", "As", "As", "As", "As", "As", "As", "As", "As", "As", "As", "As", "As", "As", "As", "As", "As", "As", "As", "As", "As", "As", "As", "As", "As", "As", "As", "As", "As", "As", "As", "As", "As", "As", "As", "As", "As", "As", "As", "As", "As", "As", "As", "As", "As", "As", "As", "As", "As", "As", "As", "As", "As", "As", "As", "As", "As", "As", "As", "As", "As", "As", "As", "As", "As", "As", "As", "As", "As", "As"], "positions_A": [[-7.87, 17.308, 22.613], [-5.815, 19.534, 25.47], [-7.918, 17.69, 25.298], [-5.86, 19.922, 22.795], [-7.884, 21.875, 22.631], [-5.819, 24.075, 25.404], [-7.909, 22.199, 25.335], [-5.826, 24.45, 22.709], [-3.807, 12.76, 22.452], [-1.676, 15.007, 25.349], [-3.748, 13.13, 25.138], [-1.698, 15.368, 22.667], [-3.799, 17.243, 22.447], [-1.678, 19.474, 25.414], [-3.764, 17.63, 25.129], [-1.682, 19.826, 22.746], [-3.737, 21.734, 22.49], [-1.667, 23.984, 25.491], [-3.764, 22.158, 25.162], [-1.685, 24.354, 22.83], [0.432, 8.351, 22.492], [2.496, 10.585, 25.4], [0.424, 8.692, 25.195], [2.551, 10.925, 22.7], [0.428, 12.758, 22.386], [2.488, 15.072, 25.409], [0.429, 13.179, 25.071], [2.543, 15.43, 22.716], [0.391, 17.23, 22.407], [2.49, 19.547, 25.373], [0.427, 17.655, 25.082], [2.494, 19.926, 22.686], [0.629, 7.417, 19.36], [0.295, 3.676, 19.34], [-0.072, -0.05, 19.36], [-2.484, 9.705, 19.404], [-2.857, 5.956, 19.414], [-3.213, 2.189, 19.396], [-5.608, 11.982, 19.373], [-5.965, 8.215, 19.386], [-6.3, 4.452, 19.395], [-8.736, 14.189, 19.375], [-9.056, 10.44, 19.359], [-9.4, 6.722, 19.357], [-7.452, 15.956, 18.096], [-7.797, 12.216, 18.075], [-8.129, 8.466, 18.055], [1.88, 9.197, 18.089], [1.57, 5.432, 18.061], [-11.253, 10.684, 18.071], [-1.218, 11.464, 18.099], [-1.578, 7.704, 18.112], [-1.94, 3.954, 18.121], [-4.313, 13.718, 18.086], [-4.671, 9.969, 18.118], [-5.027, 6.218, 18.114], [2.891, 7.25, 15.848], [-9.945, 12.501, 15.848], [-10.292, 8.75, 15.848], [-0.231, 9.5, 15.848], [-0.578, 5.75, 15.848], [-0.925, 2.0, 15.848], [-3.354, 11.751, 15.848], [-3.701, 8.0, 15.848], [-4.048, 4.25, 15.848], [-6.476, 14.001, 15.848], [-6.823, 10.251, 15.848], [-7.17, 6.5, 15.848], [-9.367, 6.75, 14.585], [-5.551, 12.001, 14.585], [-5.898, 8.25, 14.585], [-12.489, 9.0, 14.585], [-8.673, 14.251, 14.585], [-9.02, 10.501, 14.585], [-3.122, 2.25, 14.585], [0.694, 7.5, 14.585], [0.347, 3.75, 14.585], [-6.245, 4.5, 14.585], [-2.428, 9.75, 14.585], [-2.775, 6.0, 14.585], [-7.401, 16.001, 12.31], [-7.748, 12.251, 12.31], [-8.095, 8.5, 12.31], [1.966, 9.25, 12.31], [1.619, 5.5, 12.31], [-11.217, 10.751, 12.31], [-1.156, 11.501, 12.31], [-1.503, 7.75, 12.31], [-1.85, 4.0, 12.31], [-4.279, 13.751, 12.31], [-4.626, 10.001, 12.31], [-4.973, 6.25, 12.31], [-7.17, 6.5, 11.048], [-3.354, 11.751, 11.048], [-3.701, 8.0, 11.048], [-10.292, 8.75, 11.048], [-6.476, 14.001, 11.048], [-6.823, 10.251, 11.048], [-0.925, 2.0, 11.048], [2.891, 7.25, 11.048], [-9.945, 12.501, 11.048], [-4.048, 4.25, 11.048], [-0.231, 9.5, 11.048], [-0.578, 5.75, 11.048], [-9.367, 6.75, 8.752], [-5.551, 12.001, 8.752], [-5.898, 8.25, 8.752], [-12.489, 9.0, 8.752], [-8.673, 14.251, 8.752], [-9.02, 10.501, 8.752], [-3.122, 2.25, 8.752], [0.694, 7.5, 8.752], [0.347, 3.75, 8.752], [-6.245, 4.5, 8.752], [-2.428, 9.75, 8.752], [-2.775, 6.0, 8.752], [-4.973, 6.25, 7.467], [-1.156, 11.501, 7.467], [-1.503, 7.75, 7.467], [-8.095, 8.5, 7.467], [-4.279, 13.751, 7.467], [-4.626, 10.001, 7.467], [-11.217, 10.751, 7.467], [-7.401, 16.001, 7.467], [-7.748, 12.251, 7.467], [-1.85, 4.0, 7.467], [1.966, 9.25, 7.467], [1.619, 5.5, 7.467]]}}], "run_times": ["starting structure from the learned potential PET-MAD, 2 runs (104 to 128 atoms): 47 to 68 s each on 16 vCPUs (AMD EPYC, Intel Xeon).", "r²SCAN+rVV10 relaxation in our DFT code, 2 runs (104 to 128 atoms): 636 to 2,159 s each on 60 vCPUs (AMD EPYC).", "r²SCAN+rVV10 single point in our DFT code, 2 runs (104 to 128 atoms): 166 to 183 s each on 60 vCPUs (AMD EPYC).", "r²SCAN+rVV10 single points on the whole and its two parts in our DFT code, 2 runs (104 to 128 atoms): 172 to 599 s each on 60 vCPUs (AMD EPYC)."]}